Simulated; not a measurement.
{"formula": "BiGaO3", "space_group": "Pmc2_1", "property": "spontaneous polarisation and its reversal", "method": {"name": "r²SCAN, by the Berry phase along a path from a relaxed non-polar structure, at 0 K", "program": "The DFT code, with our own scripts for that structure, the path, the branch and the barrier", "known_error": "In our tests on 22 ferroelectric phases, the polarisation at 0 K was typically 28% from the one measured at finite temperature and usually too high, by half or more in all five with barriers under 5 meV per atom. At worst it was 6.6 times the measured one in SrBi₂Ta₂O₉ and 3.5 times in Sn₂P₂S₆, or 1.9 and 2.3 times other published values, which we took up only after seeing those misses. No measurement tests the barrier or the field."}, "notes": ["The polarisation is the change from the reference, a non-polar structure halfway to the reversed crystal, on the one branch that the Berry phase follows over 6 points of a path from there to the crystal, which are interpolated and not relaxed. It is the charge that this route carries, and one that moves other atoms, or turns whole molecules, can give another size or the opposite sign.", "The reference was relaxed with its symmetry held, and is given with its own axes, origin and order of sites.", "The reference is the top of the path. Another route could be easier.", "The ideal field comes from the path's steepest slope of the energy against the polarisation, with the whole crystal turning over at once. Real crystals switch at far lower fields, by moving the walls between domains, if they don't break down first.", "Of three far references that were found, DFT was given only the two that a learned potential, PET-OMat, chose after relaxing each itself. No value here is the potential's.", "References were sought only in the crystal's primitive cell. An antipolar order that needs a larger cell wasn't tried, and could lie far lower, even below the crystal.", "Where a cation has a lone pair, as Pb, Bi and Sn can, r²SCAN can greatly overstate the polar distortion, as it did in PbTiO₃ and Sn₂P₂S₆.", "The values leave out spin–orbit coupling.", "The remaining notes are on the crystal's structure and ground state.", "With spin–orbit coupling a gap in r²SCAN is usually too narrow, so it needn't be nearer the real one than the gap without."], "caution": "Some of these results are doubtful; see the notes after them.", "values": {"spontaneous_polarisation_μC_per_cm2": 127, "switching_barrier_upper_bound_meV_per_atom": 100, "polar_well_depth_upper_bound_meV_per_atom": 100, "ideal_switching_field_upper_bound_MV_per_cm": 24.4, "its_components_along_the_axes_μC_per_cm2": {"c": 127}, "quanta_between_branches_μC_per_cm2": {"c": 75.2}, "shifts_along_the_polarisation_Å": {"Bi": 0.82, "Ga": 0.41, "O1": -0.03, "O2": -0.33, "O3": 0.36}, "reference_band_gap_eV": 1.69, "reference_energy_above_the_crystal_meV_per_atom": 100, "reference_structure": {"space_group": "P4/mbm", "cell": {"a": 5.398, "c": 3.949}, "sites": [["Bi", "2c", 0, 0.5, 0.5], ["Ga", "2a", 0, 0, 0], ["O", "2b", 0, 0, 0.5], ["O", "4g", 0.1911, 0.6911, 0]]}}, "structure": {"cell": {"a": 3.641, "b": 5.855, "c": 6.032}, "sites": [["Bi", "2a", 0, 0.1735, 0], ["Ga", "2b", 0.5, 0.3084, 0.4327], ["O", "2a", 0, 0.2294, 0.3598], ["O", "2b", 0.5, 0.0381, 0.6175], ["O", "2b", 0.5, 0.4377, 0.1147]], "relaxed_in": "r²SCAN", "starting_structure": "a calculated one from the Alexandria database"}, "ground_state": {"method": "r²SCAN", "program": "dft", "energy_above_hull_meV_per_atom": 42, "magnetic_order": "none"}, "notes_on_the_results": {"notes": ["The shifts of the crystal's sites run from the reference to the crystal, and are measured from the mean of the O atoms. The largest shift in any direction is 0.93 Å, of Bi.", "The path has a gap at every point that was calculated.", "Another reference, in space group Pmma, lies 139 meV per atom above the crystal. Its unrelaxed path's barrier is 139 meV per atom. It gives the same polarisation.", "The search went on to far references, which take a large shear, or a shift of over 1.2 Å for some atom or 0.56 Å as a root mean square. Their paths' values are printed only for comparison, since a real crystal may well not switch by so long a route.", "A far one, in space group Cmcm, lies 346 meV per atom above the crystal. Its unrelaxed path's barrier is 367 meV per atom, and it carries 51.6 μC/cm².", "A far one, in space group Cmmm, lies 462 meV per atom above the crystal. Its unrelaxed path's barrier is 462 meV per atom, and it carries 23.6 μC/cm².", "The remaining notes are on the crystal's structure and ground state.", "Another structure of this formula, a measured one (COD 4002370) in space group Pcca, lies 26 meV per atom below the crystal.", "Without spin–orbit coupling, a wide gap in r²SCAN of an oxide of Bi is typically within about 10% of the measured edge of absorption."]}, "run_times": {"this_property": ["r²SCAN relaxation, 8 runs (10 atoms): from 7 s (72 k-points, 2 steps) to 48 s (64 k-points, 14 steps) on 4 vCPUs (Intel Xeon), summing to 2.8 min.", "r²SCAN relaxation, 2 runs (10 atoms, 2 steps): 7 s (280 k-points) and 10 s (300 k-points) on 16 vCPUs.", "r²SCAN single point, 3 runs: from 10 s (10 atoms, 320 k-points) to 24 s (10 atoms, 350 k-points) on 4 vCPUs (Intel Xeon), summing to 47 s.", "r²SCAN single point with band energies, 8 runs: from 10 s (10 atoms, 72 k-points, bands at 12 k-points) to 26 s (10 atoms, 72 k-points, bands at 100 k-points) on 4 vCPUs (Intel Xeon), summing to 2.1 min.", "r²SCAN single point with Berry-phase polarisation, 23 runs (10 atoms): from 12 s (324 k-points) to 69 s (672 k-points) on 4 vCPUs (Intel Xeon), summing to 13 min.", "r²SCAN single point with Berry-phase polarisation, 8 runs (10 atoms, 600 k-points): 11 to 26 s each on 16 vCPUs, summing to 2.2 min.", "The learned potential PET-OMat, screening of polarisation-switching paths (10 atoms, 3 paths): 16 s on 4 vCPUs (AMD EPYC).", "Together these used 2.0 vCPU-hours."]}}